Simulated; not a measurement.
{"formula": "C12H8CuN5S2", "space_group": "P-1", "property": "effective masses", "method": {"name": "r²SCAN+rVV10 without spin–orbit coupling or phonons, as the bare bands' conductivity masses, averaged over each edge's carriers at 300 K", "program": "The DFT code and BoltzTraP2 26.3.1"}, "notes": ["A carrier's mass is the harmonic mean over directions.", "The distance to the next band is the least at one k-point, among the states within 0.1 eV of the edge.", "A density-of-states mass gives the effective density of states at 300 K, and can lie under the conductivity mass where a band isn't parabolic.", "Values are capped at 50 mₑ. A heavier mass is only rough, and the interpolation's noise can make it far too light.", "Coordinates of k are in the reciprocal axes of the conventional cell.", "The remaining notes are on the crystal's structure and ground state.", "r²SCAN+rVV10 puts Cu's and Ag's filled d levels too high, so such a compound's gap is typically 0.6 to 1.1 eV too narrow, and can close."], "caution": "Some of these results are doubtful; see the notes after them.", "structure": {"cell": {"a": 7.616, "b": 9.523, "c": 9.529, "alpha": 84.75, "beta": 85.14, "gamma": 68.6}, "sites": [["Cu", "2i", 0.047, 0.1754, 0.344], ["C", "2i", 0.1232, 0.8163, 0.0423], ["C", "2i", 0.1856, 0.5087, 0.6108], ["C", "2i", 0.179, 0.7094, 0.9411], ["C", "2i", 0.1955, 0.6735, 0.421], ["C", "2i", 0.2213, -0.01, 0.6883], ["C", "2i", 0.2605, 0.8626, 0.0878], ["C", "2i", 0.3081, 0.3854, 0.5406], ["C", "2i", 0.3222, 0.5581, 0.3453], ["C", "2i", 0.3778, 0.4112, 0.4059], ["C", "2i", 0.4464, 0.7968, 0.0355], ["C", "2i", 0.4739, 0.0257, 0.3254], ["C", "2i", 0.4864, 0.6865, 0.9395], ["N", "2i", 0.0924, 0.9556, 0.6717], ["N", "2i", 0.1261, 0.65, 0.5524], ["N", "2i", 0.3118, 0.0749, 0.3558], ["N", "2i", 0.3547, 0.6449, 0.8902], ["N", "2i", 0.3504, 0.0407, 0.7143], ["H", "2i", -0.0225, 0.8625, 0.0826], ["H", "2i", 0.1463, 0.7901, 0.3787], ["H", "2i", 0.2224, 0.9472, 0.1651], ["H", "2i", 0.3491, 0.2729, 0.5924], ["H", "2i", 0.3788, 0.5823, 0.2418], ["H", "2i", 0.3694, 0.3707, 0.101], ["H", "2i", 0.4786, 0.3188, 0.3499], ["H", "2i", 0.4417, 0.1717, 0.9301], ["S", "2i", 0.0089, 0.3271, 0.1312], ["S", "2i", 0.1121, 0.4675, 0.7869]], "relaxed_in": "r²SCAN+rVV10", "starting_structure": "a measured one from the Crystallography Open Database"}, "values": {"electron_mass_mₑ": 5.7, "electron_masses_by_direction_mₑ": {"at 13° from the normal to the ac plane": 3.4, "at 12° from a": 6.0, "at 14° from the normal to the ab plane": 15}, "electron_density_of_states_mass_mₑ": 4.5, "effective_density_of_conduction_states_at_300_K_per_cm3": 2.4e+20, "conduction_bottom_at": "zone-boundary point k = (0, 0, 0.5)", "distance_to_the_next_conduction_band_eV": 0.09, "hole_mass_mₑ": 9.9, "hole_masses_by_direction_mₑ": {"at 9° from a": 4.9, "at 13° from [1−11]": 11, "at 13° from [1−1−1]": "over 50"}, "hole_density_of_states_mass_mₑ": 7.4, "effective_density_of_valence_states_at_300_K_per_cm3": 5.1e+20, "valence_top_at": "zone-boundary point k = (0, 0, 0.5)", "distance_to_the_next_valence_band_eV": 0.04}, "ground_state": {"method": "r²SCAN+rVV10", "program": "dft", "energy_above_hull_meV_per_atom": 280, "magnetic_order": "none"}, "notes_on_the_results": {"notes": ["Holes, whose edge lies at the zone-boundary point k = (0, 0, 0.5): 4.92 mₑ at 9° from a, 10.8 at 13° from [1−11] and 150 at 13° from [1−1−1], with a harmonic mean of 9.92. Their density-of-states mass, with all bands and valleys, is 7.42 mₑ. At the edge's own wavevector, the next band lies 0.12 eV lower. Among the states within 0.1 eV of the edge, that vertical distance falls to about 0.04 eV.", "The remaining notes are on the crystal's structure and ground state.", "Its volume ends 8% smaller and its cell's c ends 7% shorter than in the measured structure from which it began. The calculation leaves out thermal and zero-point expansion."], "on_the_method": {"known_error": "We have no test on bands as narrow as its electrons' and holes', whose masses depend strongly on the functional, and whose real carriers often hop as small polarons."}}, "run_times": {"this_property": ["r²SCAN+rVV10 single point with band energies, 5 runs (56 atoms, 18 k-points): from 13 s (bands at 7 k-points) to 68 s (bands at 320 k-points) on 16 vCPUs (AMD EPYC), summing to 3.8 min.", "BoltzTraP2, band interpolation and Boltzmann transport (56 atoms, 9 bands, 299 irreducible k-points): 5 s on 4 vCPUs (Intel Xeon).", "Together these used 61 vCPU-minutes."]}}